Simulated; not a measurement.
{"step": "cod* + O* → cyclo[CCH2CH2CHCHCH2CH2CH]* + OH*", "abbreviations": {"cod": "1,5-cyclooctadiene, C8H12"}, "face": "Ir(100)", "about": "Part of a network of reactions for the thermal atomic layer deposition of Ir on itself. The slab was cut from the crystal at rev-vdW-DF2's lattice (a = 3.859 Å), and is 7.7 Å thick, with its lowest 60% of atoms held. In rev-vdW-DF2 its surface energy is 22% above that of the lowest face that was tried, (111). In rev-vdW-DF2's tests of this slab with Cl, CO and an adatom, a finer k-mesh than the energies' moved an energy of adsorption by up to 0.009 eV (0.5%), a wider cell (where the site was the same) by 0.02 eV (0.9%), and more held layers by 0.06 eV (3.3%), where the percentages are of those energies' mean size. This face is as it was cut. A real clean Ir(100) takes on a denser, nearly hexagonal top layer, which many adsorbates undo, and which wasn't calculated.", "method": "Plane-wave PAW DFT in our DFT code. rev-vdW-DF2 made the structures and vibrations, from starts that learned potentials proposed, and r²SCAN+rVV10, optB88-vdW and RPBE are single points on those structures. optB88-vdW is close kin to rev-vdW-DF2, so their agreement shows little, and RPBE has no dispersion, so it binds large fragments too weakly. A star marks what is adsorbed. Each fragment is alone in its cell on a clean face, where a film that grows is crowded and rough. Energies are electronic, with no zero-point energy unless they say so. The slab is Ir80, with its lowest 48 atoms held, in a cell of 1.19 nm² by 25 Å, with a dipole correction. Its k-mesh is 2×2 shifted for structures and 3×3 shifted for energies, which are extrapolated from a Gaussian smearing of 0.2 eV. Each energy had a search for lower electronic states. rev-vdW-DF2's also tested for a magnet, and the other methods have spin only where it found one. Wavenumbers are with the slab held still, so by the reduced mass the stretch of a bond to one of its atoms is too low, by up to about half where that atom is much the lighter. Reactants and products are each at their lowest found, and apart, from runs that aren't among those timed here. Atoms count as bonded within 1.22 times the sum of their covalent radii plus 0.1 Å, and hollows of different stacking aren't told apart.", "search": "The learned potential PET-MAD began 18 scans and 40 guesses with the bonds half made, and refined the lowest, which it also tried at 24 other places. Another learned potential climbed from 32 copies of the lowest tops. DFT tried 2 of the lowest paths, and a lower one may exist. Moves between sites and conformers are taken to be faster than the step. One calculator jumped between all these structures, which is the likely cause of any warning on its trajectory's energy.", "known_errors": ["Against 15 barriers of small molecules on Ru, Rh, Ir and NiAl, derived from measurements (three are those of functionals that match molecular beams, one of them RPBE), the mean absolute error was 0.41 eV (46% of the mean size) in rev-vdW-DF2, 0.50 (55%) in r²SCAN+rVV10, 0.35 (39%) in optB88-vdW and 0.16 (18%) in RPBE. On average rev-vdW-DF2 put the 7 from the gas 0.56 eV (77%) too low, the 5 splittings on the surface 0.29 eV (31%) too low and the 3 recombinations 0.28 eV (22%) too high. In rev-vdW-DF2, 29 differences between them of over 0.2 eV (0.87 on average) were 58% off, and 86% had the right sign. So rev-vdW-DF2 missed our pass mark (0.2 eV and 25%, with differences under 50% off and 85% right in sign). RPBE met it. Trends between faces are barely tested. No measured case had a halogen, a precursor or a large ligand, or was on Mo or a silicide.", "A random 162 steps were searched again on PET-MAD alone, about three times as hard and from another seed. In rev-vdW-DF2 its top was over 0.1 eV lower (about 14% of a typical barrier) in 24, and that much higher in 11. Only 10 of the lower ones were converged saddles that lead to the products, and those were at most 0.5 eV lower.", "As a test of the program alone, VASP made r²SCAN+rVV10 single points on the same structures for 1099 steps of smaller fragments without spin. Its barriers differed from our DFT code's by a mean 0.004 eV (0.6% of their mean size), and by at most 0.03."], "outcome": "The top is a saddle that was converged on DFT's forces, with a negative curvature along its mode. DFT relaxations from its two sides gave the structures before and after it. Those could stop at 0.05 eV/Å, so either may be a shelf and no true minimum.", "top_above_the_reactants_eV": {"rev-vdW-DF2": 0.75, "r²SCAN+rVV10": 0.76, "optB88-vdW": 0.81, "RPBE": 0.86, "range": "0.11 eV, 14% of their mean size (0.06 eV without RPBE)"}, "reaction_energy_eV": {"rev-vdW-DF2": -0.27, "r²SCAN+rVV10": -0.45, "optB88-vdW": -0.14, "RPBE": -0.13, "range": "0.32 eV, 129% of their mean size (0.31 eV without RPBE)", "signs": "agree"}, "rates": {"about": "By transition-state theory, at kT/h over the highest in free energy of the top and the two sides, with no tunnelling, diffusion or count of equivalent paths. Where two fragments meet, a constant is per site, and is to be multiplied by both coverages. The adsorbate's atoms vibrate harmonically on a rigid slab, with imaginary modes and those under 50 cm⁻¹ raised to that, which understates the entropy of what is loosely bound.", "°C": [200, 300, 400], "forward": {"rev-vdW-DF2_zero_point_change_to_the_top_eV": -0.14, "rev-vdW-DF2_prefactor_over_the_top_at_300_°C_per_s": "3.6e+12", "log10_rate_constant_per_s": {"rev-vdW-DF2": [6.1, 7.2, 8.1], "r²SCAN+rVV10": [5.9, 7.1, 8.0], "optB88-vdW": [5.4, 6.7, 7.6], "RPBE": [4.9, 6.3, 7.2], "range": [1.2, 0.9, 0.9], "range_without_RPBE": [0.7, 0.5, 0.5]}}, "backward": {"rev-vdW-DF2_zero_point_change_to_the_top_eV": -0.09, "rev-vdW-DF2_prefactor_over_the_top_at_300_°C_per_s": "7.1e+12", "log10_rate_constant_per_s": {"rev-vdW-DF2": [2.9, 4.7, 5.9], "r²SCAN+rVV10": [1.0, 3.1, 4.5], "optB88-vdW": [3.7, 5.3, 6.4], "RPBE": [3.3, 5.0, 6.2], "range": [2.7, 2.2, 1.9], "range_without_RPBE": [2.7, 2.2, 1.9]}}}, "in_rev-vdW-DF2": {"apart": {"cod*": "C to 1 Ir (×4)", "O*": "O to 2 Ir", "cyclo[CCH2CH2CHCHCH2CH2CH]*": "C to 2 Ir (×2); C to 1 Ir (×2); H to 1 Ir", "OH*": "O to 2 Ir"}, "along_the_path": {"before": {"eV_against_the_top_on_the_structures_mesh": -0.7, "parting_C3–H4_Å": 1.1, "forming_H4–O21_Å": 2.28, "bonded": "C to 1 Ir (×4); O to 2 Ir"}, "top": {"eV_against_the_top_on_the_structures_mesh": 0.0, "parting_C3–H4_Å": 1.37, "forming_H4–O21_Å": 1.25, "bonded": "C to 1 Ir (×4); O to 2 Ir"}, "after": {"eV_against_the_top_on_the_structures_mesh": -0.67, "parting_C3–H4_Å": 2.51, "forming_H4–O21_Å": 0.98, "bonded": "C to 1 Ir (×4); O to 2 Ir"}}, "at_the_top": {"bonds_to_the_slab_Å": {"C1–Ir(s)": [2.13], "C3–Ir(s)": [2.07], "C11–Ir(s)": [2.17], "C13–Ir(s)": [2.15], "O21–Ir(s)": [2.01, 2.04]}, "own_bonds_Å": {"C1–C3": 1.48, "C3–H4": 1.37, "C3–C5": 1.51, "C5–C8": 1.56, "C8–C11": 1.53, "C11–C13": 1.5, "C13–C15": 1.52, "C1–C18": 1.52, "C15–C18": 1.54, "H4–O21": 1.25}, "bader_charge_e": -0.74, "bader_charges_e": {"C1": -0.12, "C3": -0.27, "C5": 0.04, "C8": 0.05, "C11": -0.1, "C13": -0.1, "C15": 0.04, "C18": 0.05, "O21": -0.85}, "work_function_eV": {"clean": 5.81, "with_it": 4.74}, "d_band_centre_of_the_bonded_atoms_when_clean_eV": -2.02, "largest_move_of_a_slab_atom_Å": 0.12, "wavenumbers_cm-1": "1495i 103 111 127 162 178 216 239 282 295 348 370 377 443 500 519 531 548 642 650 731 772 793 802 836 856 906 944 981 993 1000 1022 1079 1112 1154 1164 1172 1199 1223 1235 1244 1263 1273 1295 1320 1331 1336 1368 1402 1411 1415 1433 2769 2866 2867 2872 2881 2897 2900 2928 2953 2965 2974", "structure_Å": "C1 0.00 0.00 2.12; H2 0.46 1.00 2.23; C3 -1.46 0.10 1.96; H4 -1.42 1.45 1.83; C5 -2.39 -0.49 3.00; H6 -2.14 -0.02 3.98; H7 -3.42 -0.17 2.77; C8 -2.38 -2.03 3.18; H9 -1.86 -2.27 4.14; H10 -3.42 -2.35 3.32; C11 -1.75 -2.96 2.14; H12 -2.19 -3.96 2.30; C13 -0.26 -3.10 2.07; H14 -0.02 -4.19 2.13; C15 0.68 -2.40 3.03; H16 1.70 -2.68 2.74; H17 0.53 -2.86 4.03; C18 0.62 -0.87 3.20; H19 0.07 -0.63 4.13; H20 1.65 -0.51 3.36; O21 -1.10 2.62 1.50; Ir(s) 0.39 -0.07 0.03; Ir(s) -2.34 -0.02 0.09; Ir(s) -2.37 -2.75 0.07; Ir(s) 0.33 -2.78 0.03; Ir(s) -2.49 2.76 0.05; Ir(s) 0.37 2.73 0.09"}}, "run_times": ["a search for a fragment's poses with the learned potential PET-MAD (100 atoms): 732 s on 16 vCPUs (AMD EPYC).", "a search for a step's saddles with the learned potential PET-MAD (101 atoms): 1,700 s on 16 vCPUs (AMD EPYC).", "rev-vdW-DF2 search for a saddle and its ends in our DFT code, with the learned potential PET-MAD choosing the steps (101 atoms): 2,062 s on 16 vCPUs (Intel Xeon).", "rev-vdW-DF2 relaxation of a slab in our DFT code (80 atoms): 58 s on 16 vCPUs (Intel Xeon).", "rev-vdW-DF2 single point on a slab in our DFT code, with a search for lower electronic states, 3 runs (80 to 101 atoms): 29 to 641 s each on 16 vCPUs (AMD EPYC).", "r²SCAN+rVV10 single point on a slab in our DFT code, with a search for lower electronic states, 2 runs (80 to 101 atoms): 193 to 696 s each on 16 vCPUs (AMD EPYC, Intel Xeon).", "optB88-vdW single point on a slab in our DFT code, with a search for lower electronic states, 2 runs (80 to 101 atoms): 49 to 109 s each on 16 vCPUs (AMD EPYC, Intel Xeon).", "RPBE single point on a slab in our DFT code, with a search for lower electronic states, 2 runs (80 to 101 atoms): 56 to 86 s each on 16 vCPUs (AMD EPYC).", "searches for saddles and their ends with a learned potential, and not DFT (101 atoms): 17 s on one shared H100.", "rev-vdW-DF2 force constants of an adsorbate by finite differences in our DFT code, 4 runs (101 atoms): 971 to 1,602 s each on 16 vCPUs (AMD EPYC, Intel Xeon)."]}